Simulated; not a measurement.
{"formula": "HfTiO4", "space_group": "I-4m2", "property": "Seebeck coefficient against doping and temperature", "of": {"carriers": "holes"}, "method": {"name": "Boltzmann equation at a constant relaxation time, on r²SCAN's bands with spin–orbit coupling", "program": "The DFT code and BoltzTraP2 26.3.1", "known_error": "In our only tests with gaps over 1 eV in r²SCAN, on three oxides and TiCoSb, whose gaps reach 2.2 eV, it fell short of all 14 measured coefficients, typically by a third."}, "notes": ["BoltzTraP2 interpolated the bands from 178 k-points that symmetry leaves distinct, and misses further points near the edges by about 1 meV.", "Each mass is that of one parabolic band with as many holes and the same conductivity or Seebeck coefficient.", "The values without an axis are for grains of all orientations side by side.", "While one sign of carrier conducts, the coefficient depends on how the relaxation time changes with energy, and not on its length. The second set of values has scattering in proportion to the density of states, which in doped crystals missed measurements by more, nearly always falling short, and sometimes had the wrong sign.", "Doping only moves the Fermi level in the static crystal's bands, which is crude at 10²¹ per cm³. Phonon drag and polarons are left out, and whether the crystal can be so doped or so heated isn't calculated.", "The remaining notes are on the crystal's structure and ground state.", "The gap in r²SCAN is typically 20 to 30% too narrow, by our tests."], "caution": "Some of these results are doubtful; see the notes after them.", "structure": {"cell": {"a": 3.889, "c": 10.081}, "sites": [["Hf", "2a", 0, 0, 0], ["Ti", "2c", 0, 0.5, 0.25], ["O", "4e", 0, 0, 0.2131], ["O", "4f", 0, 0.5, 0.0546]], "relaxed_in": "r²SCAN", "starting_structure": "a calculated one from the Open Quantum Materials Database"}, "values": {"net_doping_per_cm3": [1e+18, 1e+19, 1e+20, 1e+21], "seebeck_coefficient_microvolt_per_K": {"300 K": [677, 479, 284, 114], "600 K": [773, 575, 378, 193], "900 K": [832, 634, 436, 245]}, "seebeck_coefficient_with_scattering_by_density_of_states_microvolt_per_K": {"300 K": [618, 421, 228, 81], "600 K": [722, 524, 328, 152], "900 K": [782, 584, 387, 200]}, "seebeck_coefficient_by_axis_microvolt_per_K": {"a": {"300 K": [695, 497, 302, 130], "600 K": [789, 591, 394, 204], "900 K": [842, 643, 446, 252]}, "c": {"300 K": [627, 429, 231, 31], "600 K": [684, 485, 287, 88], "900 K": [741, 543, 346, 160]}}, "conductivity_over_relaxation_time_1e18_per_ohm_m_s": {"300 K": [0.009, 0.089, 0.88, 7.6], "600 K": [0.0076, 0.076, 0.75, 7.1], "900 K": [0.0071, 0.071, 0.71, 7.0]}, "conductivity_over_relaxation_time_by_axis_1e18_per_ohm_m_s": {"a": {"300 K": [0.0098, 0.098, 0.98, 9.6], "600 K": [0.0096, 0.096, 0.96, 9.6], "900 K": [0.0097, 0.097, 0.97, 9.7]}, "c": {"300 K": [0.0072, 0.072, 0.67, 3.5], "600 K": [0.0035, 0.035, 0.33, 2.2], "900 K": [0.0021, 0.021, 0.2, 1.6]}}, "fermi_level_below_the_valence_band_top_eV": {"300 K": [-0.14, -0.08, -0.02, 0.07], "600 K": [-0.34, -0.22, -0.1, 0.04], "900 K": [-0.56, -0.38, -0.2, -0.01]}, "conductivity_mass_in_electron_masses": {"300 K": [3.1, 3.2, 3.2, 3.7], "600 K": [3.7, 3.7, 3.7, 4.0], "900 K": [3.9, 3.9, 4.0, 4.0]}, "seebeck_mass_in_electron_masses": {"300 K": [4.1, 4.2, 4.2, 4.2], "600 K": [4.4, 4.4, 4.4, 4.5], "900 K": [4.6, 4.6, 4.6, 4.7]}, "highest_power_factor_over_relaxation_time_1e10_W_per_m_K2_s": {"300 K": 10, "600 K": 26, "900 K": 42}, "doping_at_that_power_factor_per_cm3": {"300 K": 6e+20, "600 K": 1e+21, "900 K": 1e+21}, "seebeck_coefficient_at_that_power_factor_microvolt_per_K": {"300 K": 149, "600 K": 193, "900 K": 245}, "gap_of_these_bands_eV": 2.63}, "ground_state": {"method": "r²SCAN", "program": "dft", "energy_above_hull_meV_per_atom": 46, "magnetic_order": "none"}, "notes_on_the_results": {"notes": ["The bands have a gap of 2.63 eV, against a gap of 2.63 eV without spin–orbit coupling.", "Within 0.3 eV of their top, the valence bands have maxima at the zone-boundary point k = (0.5, 0.5, 0) (2 valleys), at the zone-boundary point k = (0, 0, 1) (one valley, 0.21 eV lower) and at the zone-boundary point k = (0, 0, 1) (one valley, 0.24 eV lower). Here k is in the reciprocal axes of the conventional cell. Valleys with a barrier of under 15 meV between them count as one.", "The highest power factor is sought among the dopings of 10¹⁷ to 10²¹ per cm³ that give the coefficient the carriers' own sign, and leave the Fermi level within 0.5 eV of the gap. At 600 and 900 K it is still rising at one of those limits.", "The remaining notes are on the crystal's structure and ground state.", "Another structure of this formula, one from the Materials Project in space group P1, lies 17 meV per atom below the crystal."]}, "run_times": {"this_property": ["r²SCAN+SOC single point with band energies, 2 runs (6 atoms, 147 k-points): 16 s (bands at 37 k-points) and 20 s (bands at 60 k-points) on 4 vCPUs (AMD EPYC).", "r²SCAN+SOC single point with band energies (6 atoms, 147 k-points, bands at 121 k-points): 9 s on 16 vCPUs (AMD EPYC).", "BoltzTraP2, band interpolation and Boltzmann transport (6 atoms, 16 bands, 178 irreducible k-points): 11 s on 4 vCPUs (AMD EPYC).", "BoltzTraP2, band interpolation and search for valleys (6 atoms, 16 bands, 178 irreducible k-points): 6 s on 4 vCPUs (AMD EPYC).", "Together these used 5.9 vCPU-minutes."]}}